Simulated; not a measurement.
{"material": "amorphous SiO₂/largely crystalline HfO₂ with an oxide layer of 50% Li and 50% Mg", "family": "dipole layers between amorphous silica and largely crystalline hafnia", "design": {"dopant": "Li", "codopant": "Mg", "share": 50}, "added_cations_1e14_per_cm2": {"Li": 3.63, "Mg": 3.63}, "method": "Learned potentials made this structure. NEP89 quenched the two films, and PET-MAD relaxed them, and then, with every mass set to 25 u, melted the middle of the stack at 5000 K, held it at 3200 K for 4.5 ps, cooled it to 1400 K in 9 ps and then to 100 K, and relaxed it. r²SCAN at 500 eV (PAW, Γ point, dipole correction) then relaxed it for up to 12 steps, towards 0.12 eV/Å. Atoms tagged 0 stayed where the potentials put them, and those tagged 2 moved as one body. The undoped stacks' and crystalline oxides' values were calculated beforehand in the DFT code, with the same PAW files. A threshold shift is the vacuum step of a blank, which is the same stack with a layer of HfO₂, less this stack's.", "check_against_measurements": "This method missed its check: for six elements, differences between mean shifts were 0.32 V off, where 0.25 was allowed and predicting no change gives 0.44. That supports a large change's direction, and not its size. The other quantities are unchecked. No measured shift was compared for Li.", "limits": "There is no silicon channel, gate metal or fixed charge, and the layer was put at the interface by hand. The potentials have no explicit long-range electrostatics. PET-MAD's energies favour large dipoles more than r²SCAN's do, so it probably exaggerates differences between layers. The slab's free faces can set its gap. The melt's height is fixed by an assumed volume for each oxide, which the added thickness mostly repeats.", "note": "This is one small glass. Its step scatters from glass to glass by 0.6 to 1.2 V, depending on the layer, so only the mean of many is a prediction. A state's shares are as the DFT code divides it among the atoms, and another division would give other shares.", "zero_of_the_shifts": "The blank only adds HfO₂ to HfO₂, which should shift nothing, yet its vacuum step lies 0.26 ± 0.05 V from that of the stack with no layer, for an unknown cause. So the zero of these shifts is unsure by about that much, and those from the blank were mostly more negative than the measured ones.", "threshold_shift_of_all_cells_V": {"mean": -0.678, "standard_error": 0.085, "cells": 128, "mean_from_the_stack_with_no_layer": -0.414}, "r2SCAN": {"vacuum_step_hafnia_less_silica_eV": -1.132, "slab_gap_eV": 4.075, "highest_filled_state_shares": {"O": 0.93, "Si": 0.01, "Hf": 0.02, "Mg": 0.01, "Li": 0.03}, "lowest_empty_state_shares": {"O": 0.4, "Si": 0.0, "Hf": 0.6, "Mg": 0.0, "Li": 0.0}, "threshold_shift_V": -0.417, "largest_force_left_eV_per_angstrom": 0.1, "dopants": {"Li": {"effective_coordination_number": 3.8, "oxygen_bond_angstrom": 1.98, "share_of_its_oxygens_on_Si": 0.4, "share_of_its_oxygens_on_Hf": 0.67}, "Mg": {"effective_coordination_number": 4.31, "oxygen_bond_angstrom": 2.039, "share_of_its_oxygens_on_Si": 0.4, "share_of_its_oxygens_on_Hf": 0.67}}, "Si_O_Si_bridges": 43, "oxygens_on_one_Si": 10, "O_O_bonds": 0}, "structure_from_the_learned_potentials": {"cell_angstrom": [10.5, 10.5, 28.0], "elements": "O O Si O O O O O O O Si O O O Si Si O O Si Si O O Si Si O O Si O Si Si O Si Si Si Si Si O Si Si O Si O Si O O O O O Si O O O O O O Si O O O O O O O Si O O Si O O O O O Hf O O Hf O O O O O Hf Hf Hf O Hf O O O O Hf O O O Hf O O Hf Hf O O O O O O O Hf O O O Hf Hf Hf O O O O O O O O Hf O O O Hf Hf Hf O Hf O Hf O O Hf O O O O Hf Hf Hf O O O Mg Mg O Li Mg O Li O O Li Mg Li O", "tags": "01011101001011010000100101111100011100000000010100001111011111011111100021121221221111222221221111221121121221112112212122112112122221121122122111111111111111", "positions_angstrom": [[8.918, 8.432, 8.447], [3.426, 0.098, 12.504], [9.775, 1.052, 7.214], [7.83, 9.925, 10.19], [7.617, 7.266, 10.575], [5.702, 0.331, 11.194], [4.837, 8.443, 8.045], [8.622, 6.467, 12.928], [6.283, 1.078, 8.661], [0.777, 1.049, 6.626], [6.089, 7.551, 15.646], [5.702, 6.305, 5.617], [0.399, 0.909, 11.467], [4.864, 6.662, 10.019], [7.134, 6.383, 6.489], [0.971, 8.475, 10.837], [3.78, 4.45, 5.362], [2.109, 9.531, 5.502], [1.842, 8.138, 6.343], [5.511, 2.351, 8.016], [7.446, 7.876, 14.806], [2.535, 3.349, 7.316], [4.111, 5.93, 6.013], [8.5, 3.476, 10.512], [6.579, 3.515, 7.793], [1.182, 9.714, 9.795], [0.686, 0.795, 9.92], [3.39, 5.872, 11.906], [7.528, 6.159, 11.77], [8.538, 8.486, 10.004], [4.159, 5.885, 7.637], [8.142, 3.76, 7.515], [2.794, 3.078, 8.885], [8.663, 6.834, 14.518], [2.116, 5.637, 10.843], [0.416, 3.732, 12.321], [8.94, 2.442, 6.914], [2.239, 0.499, 6.2], [9.228, 8.556, 6.857], [8.087, 7.658, 6.087], [5.133, 6.892, 8.48], [8.111, 5.044, 6.49], [3.501, 2.99, 6.051], [4.367, 2.756, 9.084], [4.866, 2.257, 6.541], [10.04, 3.569, 13.668], [2.849, 6.98, 5.694], [7.72, 4.63, 11.327], [3.508, 9.333, 8.375], [3.264, 0.193, 7.481], [6.653, 6.576, 8.032], [2.259, 8.384, 7.912], [9.858, 8.291, 10.908], [1.712, 7.104, 10.256], [0.855, 5.271, 11.832], [4.355, 9.95, 11.397], [0.204, 7.961, 6.4], [2.416, 4.454, 9.768], [7.66, 2.087, 10.612], [6.012, 6.257, 12.35], [4.531, 8.39, 12.009], [1.378, 8.56, 12.407], [8.663, 4.085, 9.026], [6.885, 0.733, 10.157], [3.729, 9.741, 9.915], [9.999, 3.296, 11.062], [4.705, 6.819, 11.61], [1.869, 1.861, 9.44], [5.405, 8.988, 15.916], [9.102, 10.183, 6.605], [2.8, 1.732, 5.269], [9.939, 0.973, 8.834], [10.298, 8.062, 22.304], [1.938, 8.934, 15.275], [8.542, 0.718, 19.115], [6.797, 2.815, 22.307], [1.541, 0.61, 19.03], [1.55, 4.108, 22.679], [3.297, 1.339, 20.917], [9.715, 3.213, 16.741], [10.296, 9.314, 20.721], [3.297, 2.813, 22.305], [4.952, 4.943, 16.585], [10.193, 7.237, 18.729], [0.079, 5.896, 17.217], [8.484, 4.681, 17.279], [8.548, 1.669, 22.731], [3.297, 6.59, 20.919], [6.798, 6.589, 20.919], [8.546, 9.358, 22.679], [8.548, 5.477, 21.206], [0.864, 0.731, 14.34], [10.298, 6.592, 20.915], [1.546, 1.667, 22.729], [1.622, 10.136, 16.951], [6.611, 3.823, 17.321], [10.094, 7.647, 14.678], [10.2, 1.99, 18.555], [3.298, 8.063, 22.306], [5.047, 1.667, 22.73], [5.307, 8.662, 18.73], [1.342, 3.16, 18.685], [10.297, 1.341, 20.918], [3.003, 6.22, 17.061], [8.493, 5.552, 15.462], [5.048, 6.917, 22.731], [1.347, 7.085, 15.901], [6.796, 9.313, 20.722], [10.296, 4.064, 20.724], [5.032, 6.048, 19.104], [6.833, 7.424, 18.918], [4.932, 10.15, 17.431], [6.799, 8.062, 22.306], [8.511, 5.884, 19.024], [4.417, 3.906, 15.088], [5.043, 4.108, 22.679], [8.544, 4.109, 22.681], [1.595, 6.547, 19.269], [6.798, 1.34, 20.919], [3.758, 3.633, 17.728], [8.55, 6.917, 22.731], [5.047, 0.227, 21.206], [3.105, 9.014, 17.792], [10.489, 0.872, 16.878], [3.297, 4.063, 20.721], [3.09, 2.118, 18.816], [6.93, 2.019, 18.674], [1.546, 0.228, 21.204], [4.986, 1.129, 19.125], [5.047, 5.478, 21.207], [5.046, 9.357, 22.679], [8.546, 0.228, 21.206], [6.797, 4.062, 20.723], [8.486, 8.387, 18.477], [3.427, 7.298, 18.781], [1.545, 9.358, 22.677], [5.069, 6.45, 15.129], [6.695, 0.691, 17.239], [3.297, 9.312, 20.722], [10.297, 2.813, 22.307], [0.229, 2.443, 15.169], [1.546, 5.478, 21.207], [1.546, 6.917, 22.731], [0.521, 8.522, 17.462], [1.819, 3.389, 15.666], [2.833, 4.397, 14.04], [0.47, 9.369, 13.934], [6.576, 6.728, 17.044], [8.398, 10.066, 17.632], [1.805, 4.523, 17.373], [1.81, 6.001, 14.427], [3.08, 8.893, 13.468], [1.886, 3.123, 12.704], [8.574, 3.186, 18.849], [3.515, 2.57, 15.971], [1.87, 1.171, 12.65], [0.642, 6.699, 13.09], [3.31, 0.972, 17.022]]}, "structure_after_r2SCAN": {"cell_angstrom": [10.5, 10.5, 28.0], "elements": "O O Si O O O O O O O Si O O O Si Si O O Si Si O O Si Si O O Si O Si Si O Si Si Si Si Si O Si Si O Si O Si O O O O O Si O O O O O O Si O O O O O O O Si O O Si O O O O O Hf O O Hf O O O O O Hf Hf Hf O Hf O O O O Hf O O O Hf O O Hf Hf O O O O O O O Hf O O O Hf Hf Hf O O O O O O O O Hf O O O Hf Hf Hf O Hf O Hf O O Hf O O O O Hf Hf Hf O O O Mg Mg O Li Mg O Li O O Li Mg Li O", "tags": "01011101001011010000100101111100011100000000010100001111011111011111100021121221221111222221221111221121121221112112212122112112122221121122122111111111111111", "positions_angstrom": [[8.918, 8.432, 8.447], [3.383, 0.222, 12.45], [9.775, 1.052, 7.214], [7.87, 9.984, 10.207], [7.52, 7.333, 10.497], [5.688, 0.34, 11.182], [4.837, 8.443, 8.045], [8.522, 6.735, 12.816], [6.283, 1.078, 8.661], [0.777, 1.049, 6.626], [5.798, 8.31, 15.324], [5.702, 6.305, 5.617], [0.465, 0.826, 11.555], [4.799, 6.669, 10.012], [7.134, 6.383, 6.489], [0.976, 8.49, 10.701], [3.78, 4.45, 5.362], [2.109, 9.531, 5.502], [1.842, 8.138, 6.343], [5.511, 2.351, 8.016], [7.127, 8.433, 14.372], [2.535, 3.349, 7.316], [4.111, 5.93, 6.013], [8.466, 3.506, 10.511], [6.579, 3.515, 7.793], [1.134, 9.755, 9.694], [0.671, 0.81, 9.949], [3.281, 5.952, 11.894], [7.456, 6.242, 11.71], [8.514, 8.515, 9.986], [4.159, 5.885, 7.637], [8.142, 3.76, 7.515], [2.794, 3.078, 8.885], [8.411, 7.439, 14.294], [2.071, 5.71, 10.735], [0.296, 3.964, 12.212], [8.94, 2.442, 6.914], [2.239, 0.499, 6.2], [9.228, 8.556, 6.857], [8.087, 7.658, 6.087], [5.133, 6.892, 8.48], [8.111, 5.044, 6.49], [3.501, 2.99, 6.051], [4.367, 2.756, 9.084], [4.866, 2.257, 6.541], [9.839, 3.944, 13.5], [2.849, 6.98, 5.694], [7.762, 4.715, 11.319], [3.508, 9.333, 8.375], [3.264, 0.193, 7.481], [6.653, 6.576, 8.032], [2.259, 8.384, 7.912], [9.859, 8.267, 10.841], [1.742, 7.157, 10.087], [0.698, 5.45, 11.609], [4.31, 10.008, 11.383], [0.204, 7.961, 6.4], [2.426, 4.476, 9.741], [7.599, 2.138, 10.633], [5.942, 6.268, 12.303], [4.482, 8.45, 11.979], [1.401, 8.619, 12.237], [8.663, 4.085, 9.026], [6.873, 0.757, 10.163], [3.691, 9.774, 9.904], [9.977, 3.244, 11.02], [4.634, 6.875, 11.601], [1.852, 1.9, 9.513], [5.281, 9.809, 15.62], [9.102, 10.183, 6.605], [2.8, 1.732, 5.269], [9.939, 0.973, 8.834], [10.026, 8.973, 22.057], [1.782, 9.38, 14.894], [8.274, 1.51, 18.859], [6.525, 3.725, 22.059], [1.274, 1.424, 18.838], [1.278, 5.018, 22.431], [3.025, 2.25, 20.67], [9.556, 3.914, 16.547], [10.024, 10.224, 20.473], [3.025, 3.724, 22.057], [4.716, 5.731, 16.403], [9.925, 8.087, 18.444], [-0.192, 6.601, 17.07], [8.336, 5.395, 17.146], [8.276, 2.579, 22.484], [3.025, 7.501, 20.672], [6.526, 7.5, 20.671], [8.274, 10.268, 22.431], [8.276, 6.388, 20.959], [0.893, 1.185, 14.377], [10.026, 7.502, 20.668], [1.274, 2.577, 22.482], [1.398, 10.782, 16.376], [6.394, 4.623, 17.158], [9.81, 8.295, 14.385], [9.99, 2.7, 18.353], [3.026, 8.974, 22.058], [4.775, 2.578, 22.483], [5.037, 9.477, 18.467], [1.101, 3.935, 18.479], [10.025, 2.251, 20.671], [2.713, 6.923, 16.845], [8.241, 6.258, 15.35], [4.776, 7.828, 22.483], [1.029, 7.677, 15.625], [6.524, 10.223, 20.475], [10.024, 4.975, 20.477], [4.765, 6.872, 18.832], [6.562, 8.227, 18.619], [4.702, 10.939, 17.14], [6.527, 8.973, 22.058], [8.236, 6.73, 18.788], [4.256, 4.655, 14.908], [4.771, 5.018, 22.432], [8.272, 5.02, 22.433], [1.319, 7.54, 19.036], [6.526, 2.251, 20.672], [3.549, 4.376, 17.501], [8.278, 7.827, 22.484], [4.775, 1.137, 20.958], [2.871, 9.766, 17.374], [10.267, 1.546, 16.665], [3.025, 4.974, 20.473], [2.814, 2.822, 18.536], [6.668, 2.842, 18.421], [1.274, 1.138, 20.956], [4.728, 1.889, 18.864], [4.775, 6.388, 20.959], [4.775, 10.268, 22.432], [8.274, 1.139, 20.958], [6.525, 4.973, 20.475], [8.201, 9.208, 18.167], [3.159, 8.13, 18.48], [1.273, 10.268, 22.429], [4.661, 7.286, 14.875], [6.436, 1.538, 16.97], [3.026, 10.222, 20.474], [10.026, 3.724, 22.059], [0.084, 2.988, 15.08], [1.274, 6.388, 20.959], [1.274, 7.828, 22.484], [0.256, 9.257, 17.057], [1.654, 3.969, 15.495], [2.643, 4.968, 13.857], [0.394, 9.876, 13.39], [6.254, 7.525, 16.741], [8.151, 10.907, 17.34], [1.601, 5.202, 17.122], [1.423, 6.428, 14.258], [3.009, 8.928, 13.432], [1.767, 3.424, 12.652], [8.366, 3.956, 18.673], [3.404, 3.314, 15.81], [1.983, 1.505, 12.639], [0.243, 6.967, 12.855], [3.047, 1.699, 16.731]]}, "run_times": ["melt and quench of 2 cells with the learned potential PET-MAD, 64 runs (158 atoms): 2,810 to 4,881 s each on 4 vCPUs (AMD EPYC, Intel Xeon).", "r²SCAN relaxation, 128 runs (158 atoms): 86 to 916 s each on 16 vCPUs (AMD EPYC, Intel Xeon).", "HSE06 single point, 4 runs (158 atoms): 367 to 1,049 s each on 16 vCPUs (AMD EPYC, Intel Xeon)."]}